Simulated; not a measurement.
{"formula": "Y2Ru2O7", "space_group": "Fd-3m", "property": "core-level shift in X-ray photoemission", "of": {"line": "Y 3d", "reference": "yttrium, in space group 194"}, "method": {"name": "r²SCAN without spin–orbit coupling, with a core electron taken out of one atom in a supercell of 88 atoms, and the valence electrons relaxed (ΔSCF). Our own script subtracts the reference crystal's result", "program": "VASP 6.6.1, with our DFT code and pydefect 0.10.1 for a charged supercell's images", "known_error": "Our only tests on magnets were ten lines of Fe, Co, Ni, NiO, Co₃Sn₂S₂, CuBi₂O₄ and VN (to which r²SCAN gives moments), of which divalent Cu's lay 1.5 eV below the measured one, and the others from 0.7 below to 0.4 above, while in ionic oxides without moments most lines were about 1 eV too high."}, "notes": ["The hole leaves the supercell charged. The screening part includes a correction of +0.28 eV for its periodic images, with the electrons' permittivity of 7.1 to 7.2 that our DFT code gives in PBEsol+U.", "Counted from the valence band's top, as the known error's measurements of such crystals are too, a shift tells as much of that top as of the atom's charge. Counted from the Fermi level, as most spectra are, the line would lie higher by up to that top's real distance from the conduction band. The top is r²SCAN's, whose error differs between kinds of state, so a small shift between two crystals with unlike tops may be the functional's.", "A positive shift is a higher binding energy than the reference's. The initial-state part is from the level's depth in the ground state, and the screening part is positive where the hole is screened less well than in the reference. Satellites, vibrations and surfaces are left out.", "The level's depth is from the crystal's own cell, and the screening part from two runs of the supercell with the same settings, with the hole and without. There the hole's atom is a species of its own, and the others may have softer PAW files.", "The reference was calculated at its measured structure.", "The remaining notes are on the crystal's structure and ground state.", "r²SCAN can choose the wrong magnetic order, or give one to a crystal that really has none."], "caution": "The crystal's structure or ground state is in some doubt; see the notes after the results.", "structure": {"origin_choice": 2, "cell": {"a": 10.148}, "sites": [["Y", "16c", 0, 0, 0], ["Ru", "16d", 0.5, 0.5, 0.5], ["O", "8a", 0.125, 0.125, 0.125], ["O", "48f", 0.4138, 0.125, 0.125]], "relaxed_in": "r²SCAN", "starting_structure": "a calculated one from the Materials Project"}, "values": {"binding_energy_from_the_valence_band_top_eV": 156.73, "binding_energy_shift_eV": 0.93, "initial_state_part_eV": -1.1, "screening_part_eV": 2.03, "counted_from": "the valence band's top", "reference_counted_from": "the Fermi level"}, "ground_state": {"method": "r²SCAN", "program": "our DFT code", "energy_above_hull_meV_per_atom": 0, "magnetic_order": "antiferromagnetic", "kind_of_order_is_decided_in_this_method": false}, "notes_on_the_results": {"notes": ["The spins were started in the crystal's antiferromagnetic order. The reference, yttrium, is calculated with no moments allowed, so any shift includes what the moments themselves do.", "The remaining notes are on the crystal's structure and ground state.", "The magnetic order is undecided, since the states that were compared may fill their orbitals differently.", "In its magnetic order, a distortion shifts atoms by up to 0.01 Å, which is averaged out in the structure that is given.", "Without a U, the gap in r²SCAN of a compound with moments on an open d shell can be several times too narrow.", "The ground state leaves out spin–orbit coupling, which is strong on Ru, and can change or remove the moments, and with them the order and any gap."]}, "run_times": {"this_property": ["Our DFT code, PBEsol+U DFPT permittivity and Born charges with their ground state (44 atoms, 64 k-points, 64-point k-mesh for the field's response in a reduced basis, spin-polarised): 11 min on 32 vCPUs (AMD EPYC).", "pydefect, image-charge correction: 1 s on 4 vCPUs (AMD EPYC).", "Its runs, timed or not, include those on its reference."]}}